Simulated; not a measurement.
{"formula": "BaGa2Sn2", "space_group": "I4/mmm", "property": "electric field gradients and quadrupole couplings", "method": {"name": "r²SCAN", "program": "dft", "known_error": "In our tests on 74 crystals, 83 quadrupole couplings of various elements lay typically 10% from the measured ones, and within 25% four times in five, though small ones can be far off."}, "notes": ["The gradients are for atoms at rest. Vzz is the tensor's principal value of largest size. A coupling is the size of eQVzz/h, for the isotope's tabulated quadrupole moment Q (Stone, IAEA, INDC(NDS)-0833, 2021).", "Spin–orbit coupling is left out, which can move the gradients at and beside Sn. In our tests it moved some heavy elements' by next to nothing, and Bi's in Bi₂Se₃ by over half.", "The remaining notes are on the crystal's structure and ground state.", "r²SCAN puts grey tin, the reference for Sn, about 0.1 eV per atom too far below white tin, the metal (against the real difference in Mehl et al., arXiv:2010.07168). So a metal's formation energy can be about 0.1 eV too high for each Sn atom, as our fit to measured intermetallics also finds, with a wide scatter. That changes its energy above the hull only where elemental Sn is a competing phase."], "caution": "Some of these results are doubtful; see the notes after them.", "values": {"sites": {"Ba": {"Vzz_1e21_V_per_m2": -0.81, "asymmetry": 0.0, "isotope": "137Ba", "quadrupole_coupling_size_MHz": 4.64, "highest_NQR_line_MHz": 2.32}, "Ga": {"Vzz_1e21_V_per_m2": -3.81, "asymmetry": 0.0, "Vzz_axis": "along c", "isotope": "69Ga", "quadrupole_coupling_size_MHz": 15.7, "highest_NQR_line_MHz": 7.87}, "Sn": {"Vzz_1e21_V_per_m2": 3.95, "asymmetry": 0.0}}}, "structure": {"cell": {"a": 5.116, "c": 10.574}, "sites": [["Ba", "2a", 0, 0, 0], ["Ga", "4d", 0, 0.5, 0.25], ["Sn", "4e", 0, 0, 0.3625]], "relaxed_in": "r²SCAN", "starting_structure": "a calculated one from the Alexandria database"}, "ground_state": {"method": "r²SCAN", "program": "dft", "energy_above_hull_meV_per_atom": 52, "magnetic_order": "none"}, "notes_on_the_results": {"notes": ["By Löwdin's projections, Ga's p orbital along the axis of Vzz holds 0.77 electrons, and the two across it 0.62 each on average. These counts move charge from anions to cations, so they compare only between sites with like neighbours, and to about 0.03 electron. In our tests an imbalance of under 0.2 electron followed the gradient poorly.", "At Ba and Sn, a coarser mesh of k-points may change the gradient by up to a quarter, or by 0.04 × 10²¹ V/m² where it is small.", "The remaining notes are on the crystal's structure and ground state.", "Another structure of this formula, one from Alexandria in space group I4/mmm too but with its atoms arranged differently, lies 18 meV per atom below the crystal."]}, "run_times": {"this_property": ["r²SCAN single point with electric field gradients (5 atoms, 3,200 k-points): 9 s on 16 vCPUs (Intel Xeon).", "r²SCAN single point with electric field gradients (5 atoms, 1,600 k-points): 50 s on 4 vCPUs (Intel Xeon).", "r²SCAN single point (5 atoms, 600 k-points): 17 s on 4 vCPUs (Intel Xeon).", "Together these used 6.9 vCPU-minutes."]}}